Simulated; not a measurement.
{"fragment": "NH2NH", "formula": "H3N2", "covered_by": "O*, 12 in the cell, or 8.9 a nm²", "face": "Ru(10-15)", "about": "Part of a network of reactions for the thermal atomic layer deposition of Ru on itself. The slab was cut from the crystal at rev-vdW-DF2's lattice (a = 2.711, c = 4.276 Å), and is 7.2 Å thick, with its lowest 50% of atoms held. It has narrow (0001) terraces, between steps of both close-packed sorts. In rev-vdW-DF2's tests of this slab with Cl, CO and an adatom, a finer k-mesh than the energies' moved an energy of adsorption by up to 0.01 eV (0.6%), a wider cell (where the site was the same) by 0.01 eV (0.6%), and more held layers by 0.13 eV (7.0%), where the percentages are of those energies' mean size.", "method": "Plane-wave PAW DFT in our DFT code. rev-vdW-DF2 made the structures and vibrations, from starts that learned potentials proposed, and r²SCAN+rVV10, optB88-vdW and RPBE are single points on those structures. optB88-vdW is close kin to rev-vdW-DF2, so their agreement shows little. RPBE has no dispersion, so it binds large fragments too weakly, to the slab and to each other. A star marks what is adsorbed. Energies are electronic, with no zero-point energy unless they say so. PET-MAD ran with D3 dispersion. The slab is Ru80, with its lowest 40 atoms held, in a cell of 1.35 nm² by 22.5 Å, with a dipole correction. Its k-mesh is 2×2 shifted for structures and 3×3 for energies, which are extrapolated from a Gaussian smearing of 0.2 eV. Each energy had a search for lower electronic states. rev-vdW-DF2's also tested for a magnet, and the other methods have spin only where it found one. In a bond or a structure the slab's atoms are marked (s) and the layer's (l), and z is from the slab's highest atom under the layer alone. Atoms count as bonded within 1.22 times the sum of their covalent radii plus 0.1 Å, and hollows of different stacking aren't told apart. Wavenumbers are with the slab held still, so by the reduced mass the stretch of a bond to one of its atoms is too low, by up to about half where that atom is much the lighter. The layer is held still too, so the stretch of a heavy atom's bond to one of its light atoms can be several times too low. The layer's copies are spectators, and whatever the equation names is added to them. Every structure has that same count, which stay whole on the slab but are arranged anew, and its energy is taken against the layer alone, as its own search arranged it, which needn't be the lowest way. What is added can squeeze the spectators into the rest of a small cell, which can cost more than on a wide face at this coverage. Only a metal atom that is added, bare or in a complex, may bond to spectators, and not if one of its ligands is their like. Any other bond to one counts as another species, and so as another step. Whether such a layer would form, or last at a process's temperature, isn't tested here.", "the_layer_alone_in_rev-vdW-DF2": {"copies_by_their_bonds": {"O to 3 Ru": 8, "O to 2 Ru": 4}}, "known_errors": ["Against 9 binding energies of H, O and small molecules on Ru, Rh and Ir, derived from measurements, the mean absolute error was 0.33 eV (29% of the mean size) in rev-vdW-DF2, 0.49 (43%) in r²SCAN+rVV10, 0.33 (29%) in optB88-vdW and 0.29 (25%) in RPBE. In rev-vdW-DF2, all of them were too strong. RPBE's error is mostly that of NH₃ and two alkanes, which it binds too weakly or not at all. In rev-vdW-DF2, 7 differences between them of over 0.2 eV (0.61 on average) were 25% off, and 100% had the right sign. So rev-vdW-DF2 missed our pass mark (0.2 eV and 25%, with differences under 50% off and 85% right in sign). Trends between faces are barely tested. No measured case had a halogen, a precursor or a large ligand, or was on Mo or a compound.", "That check is of clean faces. Among spectators only two values were checked, water's binding among O on Ru and CO's barrier to burning among O on Rh (with 0.44 of a layer, against the measured 0.5), and the mean absolute error was 0.18 eV (20% of the mean size) in rev-vdW-DF2, 0.33 (37%) in r²SCAN+rVV10, 0.18 (21%) in optB88-vdW and 0.27 (30%) in RPBE. These are too few for a pass.", "A lower arrangement may exist. A fragment that is no step's reactant has seldom had such a start.", "Of 161 random states and tops on covered faces, a search twice as long from another seed found one lower by over 0.1 eV for 29 (18%), by 1.12 eV at most, and only a higher one for 25. It found one for 1 of the 2 that had none.", "In 14 random cases with no spin in the narrower cells, VASP's r²SCAN+rVV10 gave the saddles' heights over their two ends within 0.008 eV of this program's on average (1.0% of their mean size), and 0.04 eV at worst."], "search": "The learned potential PET-MAD relaxed 64 starts, and then 32 changes to the lowest. One more had DFT's state on the clean face, held while the spectators settled. Another learned potential relaxed the lowest again. DFT relaxed 6 of the proposed structures.", "reaction": "2 NH3(g) → NH2NH* + 1.5 H2(g)", "its_energy_eV": {"covered": {"rev-vdW-DF2": 0.49, "r²SCAN+rVV10": 0.61, "optB88-vdW": 0.44, "RPBE": 1.54, "range": "1.10 eV, 143% of their mean size (0.17 eV without RPBE)", "signs": "agree"}, "clean": {"rev-vdW-DF2": -0.06, "r²SCAN+rVV10": -0.06, "optB88-vdW": -0.03, "RPBE": 0.94}}, "rise_from_the_clean_face_eV": {"rev-vdW-DF2": 0.56, "r²SCAN+rVV10": 0.67, "optB88-vdW": 0.47, "RPBE": 0.6, "range": "0.20 eV, 35% of their mean size (0.20 eV without RPBE)", "signs": "agree"}, "in_rev-vdW-DF2": {"bonded": "N to 2 Ru; N to 1 Ru", "bonded_on_the_clean_face": "N to 2 Ru; N to 1 Ru", "bonds_to_the_slab_Å": {"N1–Ru(s)": [2.11, 2.13], "N3–Ru(s)": [2.19]}, "own_bonds_Å": {"N1–H2": 1.03, "N1–N3": 1.43, "N3–H4": 1.03, "N3–H5": 1.05}, "bader_charge_e": -0.1, "bader_charges_e": {"N1": -0.66, "H2": 0.4, "N3": -0.69, "H4": 0.4, "H5": 0.46}, "work_function_eV": {"the_layer_alone": 6.38, "with_it": 5.93}, "wavenumbers_cm-1": "233 260 359 402 503 703 744 971 1132 1251 1309 1557 3008 3285 3306", "to_the_nearest_spectators_Å": ["H5–O(l) 1.84", "N1–O(l) 2.74", "H5–O(l) 2.83"], "structure_Å": "N1 0.00 0.00 0.90; H2 0.01 -0.54 1.78; N3 0.57 1.31 1.03; H4 0.07 1.86 1.73; H5 1.58 1.23 1.27; Ru(s) 0.32 -0.83 -1.01; Ru(s) -1.88 0.16 -0.08; Ru(s) 0.06 1.80 -1.04; O(l) 3.38 0.84 1.30; O(l) -2.37 -1.34 1.15; O(l) 3.26 3.52 1.32"}, "run_times": ["a search for a fragment's layers with the learned potential PET-MAD (112 atoms): 3,385 s on 16 vCPUs (AMD EPYC).", "anneals by molecular dynamics, and relaxations with a learned potential, and not DFT (92 atoms): 122 s on one shared H100.", "relaxations with a learned potential, and not DFT, 2 runs (92 to 97 atoms): 1 to 2 s each on one shared H100.", "rev-vdW-DF2 relaxation of a slab in our DFT code, 11 runs (92 to 97 atoms): 61 to 269 s each on 16 vCPUs (AMD EPYC, Intel Xeon).", "rev-vdW-DF2 single point on a slab in our DFT code, with a search for lower electronic states, 3 runs (92 to 97 atoms): 49 to 625 s each on 16 vCPUs (AMD EPYC, Intel Xeon).", "a search for a fragment's poses with the learned potential PET-MAD (85 atoms): 270 s on 16 vCPUs (Intel Xeon).", "a search for a fragment's poses among spectators with the learned potential PET-MAD (97 atoms): 263 s on 16 vCPUs (AMD EPYC).", "a search for spectators' places around a held fragment with the learned potential PET-MAD (97 atoms): 128 s on 16 vCPUs (Intel Xeon).", "r²SCAN+rVV10 single point on a slab in our DFT code, with a search for lower electronic states, 2 runs (92 to 97 atoms): 301 to 443 s each on 16 vCPUs (AMD EPYC, Intel Xeon).", "optB88-vdW single point on a slab in our DFT code, with a search for lower electronic states, 2 runs (92 to 97 atoms): 114 to 143 s each on 16 vCPUs (AMD EPYC, Intel Xeon).", "RPBE single point on a slab in our DFT code, with a search for lower electronic states, 2 runs (92 to 97 atoms): 58 to 83 s each on 16 vCPUs (AMD EPYC).", "rev-vdW-DF2 force constants of an adsorbate by finite differences in our DFT code (97 atoms): 655 s on 16 vCPUs (AMD EPYC)."]}